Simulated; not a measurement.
{"material": "amorphous Si₇₇B₂₃ oxynitride with 77% N", "nominal_atomic_percent": {"B": 9.74, "N": 44.39, "O": 13.26, "Si": 32.61}, "how_its_cells_were_made": "The learned potential PET-MAD-S 1.6 cooled 6 melts of about 98 atoms (starting temperature 3700 to 4200 K) at 100 to 120 K/ps, with its pressure corrected to DFT's, to 45% of their starting temperature, and then to 300 K in a few ps. VASP, in r²SCAN+rVV10 without spin, then relaxed each glass's atoms and volume at 0 K. Springs kept the hot anions from pairing. So fast a quench leaves more disorder than a real glass has, and the composition may really crystallise or unmix.", "caution": "Some of these results are doubtful; see the notes after them.", "cell": "Number 5 of 6. One cell's values scatter about the glass's.", "atoms_in_the_cell": {"B": 10, "N": 44, "O": 13, "Si": 32}, "structure": {"method": "A learned potential's quench, last relaxed in r²SCAN+rVV10 by our DFT code.", "cubic_cell_side_angstrom": 10.412, "positions_angstrom": {"B": [[3.61, 6.1, 0.07], [0.39, 9.35, 1.1], [8.82, 3.08, 3.1], [4.79, 4.52, 1.8], [2.76, 8.45, 0.55], [5.16, 9.63, 2.17], [6.43, 5.33, 7.47], [9.44, 10.39, 2.85], [0.74, 3.78, 7.79], [7.86, 4.66, 1.3]], "N": [[9.96, 2.49, 3.79], [0.74, 7.3, 8.6], [3.62, 0.2, 5.87], [2.99, 7.03, 0.99], [7.64, 2.48, 3.76], [3.35, 1.54, 1.06], [4.67, 8.89, 7.77], [1.76, 4.76, 7.42], [7.51, 4.34, 10.27], [4.64, 5.11, 0.41], [9.96, 10.32, 1.69], [5.41, 3.22, 2.09], [0.22, 8.28, 3.72], [4.96, 1.57, 4.41], [2.07, 1.1, 3.43], [3.43, 6.51, 9.05], [9.75, 4.12, 8.05], [0.71, 2.3, 7.74], [7.18, 4.23, 7.94], [1.9, 3.55, 4.77], [6.99, 6.63, 7.07], [1.37, 3.48, 1.85], [5.36, 8.07, 2.25], [8.95, 4.02, 2.0], [3.0, 0.77, 8.5], [8.75, 1.47, 6.44], [4.3, 2.71, 7.12], [3.86, 9.87, 2.88], [1.82, 9.44, 1.06], [7.51, 9.26, 7.93], [5.4, 2.28, 9.73], [0.27, 6.06, 2.68], [8.12, 1.82, 8.81], [7.07, 5.83, 1.56], [6.07, 7.2, 9.55], [8.65, 6.62, 9.18], [5.61, 3.99, 4.98], [3.69, 5.48, 5.59], [4.39, 5.48, 2.79], [10.17, 8.03, 0.79], [6.36, 6.47, 4.25], [8.99, 10.34, 4.18], [5.82, 0.26, 1.51], [6.13, 0.69, 6.92]], "O": [[1.13, 6.23, 5.33], [5.09, 5.17, 7.56], [6.22, 8.75, 5.51], [2.85, 3.27, 9.59], [0.99, 1.66, 10.28], [10.25, 9.12, 6.39], [3.75, 8.9, 10.14], [2.22, 8.75, 7.21], [0.46, 10.11, 8.65], [8.57, 7.7, 5.26], [8.19, 7.83, 2.67], [2.77, 7.34, 3.63], [0.1, 5.37, 0.13]], "Si": [[7.05, 7.32, 5.52], [4.58, 4.19, 6.37], [9.61, 8.89, 4.93], [2.08, 4.91, 5.62], [9.39, 2.43, 7.72], [1.28, 2.65, 3.55], [5.94, 2.79, 3.74], [1.32, 1.1, 8.79], [2.02, 6.22, 8.22], [6.73, 7.11, 2.68], [10.16, 6.9, 9.97], [4.84, 1.43, 6.09], [9.77, 7.53, 2.41], [4.96, 5.44, 4.38], [3.58, 0.54, 4.18], [3.89, 7.12, 2.47], [1.22, 6.92, 3.87], [2.64, 0.27, 1.98], [8.82, 1.57, 4.71], [6.04, 9.4, 6.96], [4.52, 7.88, 9.1], [3.92, 2.27, 8.78], [7.68, 0.64, 7.61], [2.13, 2.61, 0.55], [0.15, 4.68, 1.68], [6.88, 2.98, 9.21], [8.51, 4.95, 8.8], [6.2, 5.75, 0.08], [7.42, 7.6, 8.47], [0.69, 8.81, 7.71], [3.34, 9.91, 7.36], [5.1, 1.71, 1.06]]}}, "density": {"method": "The volume that VASP's r²SCAN+rVV10 gave after the learned potential's quench.", "known_error": "It was 4% from the measured density (root mean square) in 45 oxide glasses and dense films.", "g_per_cm3": 2.69}, "thermal_conductivity": {"method": "Calculated by the harmonic theory of Allen and Feldman, in r²SCAN+rVV10 without spin, by our plane-wave PAW DFT code. That relaxed the cell's atoms again at its volume, to 0.003 eV/Å, and found its force constants by perturbation theory, at 500 eV and Γ. They were interpolated to 4×4×4 wavevectors, with the long-ranged forces of the Born charges. A mode's diffusivity sums its couplings to the others by the heat flux, and we gave that sum's delta function a Gaussian's standard deviation of 2 meV, which is four spacings of the lower half of the modes. The modes have Bose–Einstein statistics, and the structure is frozen at every temperature. Anharmonicity, the long free paths of sound waves, any electrons' heat and a film's interfaces are left out.", "known_error": "It usually reads low, and it failed its check on films. For about 55 bulk oxide glasses at room temperature, it gave a median 0.8 of the measured value, and 0.65 to 1.1 for eight in ten. About a quarter of those were measured as diffusivities, which we multiplied by our own heat capacities. For 19 oxide and nitride films the median was 0.8 too, but that range was 0.5 to 1.6, and it predicted the changes between one laboratory's films no better than assuming none. In–Zn and In–Ga–Zn oxides read 0.45 to 0.75, and no oxide of Hf or Zr could be checked. Other temperatures are nearly unchecked, and the cold values can be much lower still, as Si₃N₄'s was at 100 K.", "cautions": ["Some of these results are doubtful; see the notes after them."], "at_300_k_w_per_m_k": 1.19, "along_x_y_and_z_at_300_k_w_per_m_k": [1.17, 1.21, 1.19], "by_temperature_w_per_m_k": {"100 K": 0.445, "150 K": 0.707, "200 K": 0.912, "250 K": 1.07, "300 K": 1.19, "400 K": 1.36, "500 K": 1.47, "600 K": 1.53}, "notes_on_the_results": {"cautions": ["In this cell, halving or doubling the Gaussian changes the value at 100 K by 14%."]}}, "dielectric_response": {"method": "Perturbation theory in r²SCAN+rVV10 by our DFT code, on a shifted 2×2×2 mesh, with the ions' part from the harmonic modes at Γ. One soft mode can dominate that part in a cell.", "known_error": "These weren't themselves checked against measurements. In 356 oxide cells both constants were a median 2% above those of a method in VASP, whose static constant erred by about 25% against measured oxides. That one was 1.6 to 1.8 times too high for five of nine films with much La or Zr, and only 0.4 to 0.6 of the four highest measured constants, those of Nb₂O₅, SrTa₂O₆, LaLuO₃ and a bismuth borate.", "electronic_dielectric_constant": 3.55, "static_dielectric_constant": 6.61, "mean_born_charges_e": {"B": 2.08, "N": -2.28, "O": -1.9, "Si": 3.25}}, "notes_on_the_results": {"caution": ["In this cell, as last relaxed in r²SCAN+rVV10 by our DFT code, boron has only two neighbours within 2 Å at 1 of 10 sites. The learned potential's fast quench often leaves such atoms, which a real glass needn't have. In r²SCAN+rVV10, cells with them typically have a harmonic mode at 1,800 to 2,100 cm⁻¹, which cells without them lack."]}, "run_times": ["r²SCAN+rVV10 relaxation, perturbation theory with a field and Allen–Feldman sums in our DFT code (99 atoms): 345 s on 16 vCPUs (AMD EPYC)."]}